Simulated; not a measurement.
{"formula": "LiSr2InBr6", "space_group": "R3", "property": "band gap", "method": {"name": "HSE06, without phonons or spin–orbit coupling, but for the values that name the coupling", "program": "dft"}, "notes": ["HSE06's band edges were sought on its k-mesh, at points where the ground state's bands lie at or near their edges, and where its own levels pointed to a narrower gap. So a place that symmetry doesn't fix is usually taken from those bands, and is only rough.", "Coordinates of k are in the reciprocal axes of the conventional cell."], "structure": {"cell": {"a": 7.565, "c": 20.488}, "sites": [["Li", "3a", 0, 0, 0], ["Sr", "3a", 0, 0, 0.1948], ["Sr", "3a", 0, 0, 0.6811], ["In", "3a", 0, 0, 0.4865], ["Br", "9b", 0.0258, 0.3497, 0.5983], ["Br", "9b", 0.0555, 0.6891, 0.7563]], "relaxed_in": "r²SCAN+rVV10", "starting_structure": "a calculated one from the Alexandria database"}, "values": {"band_gap_eV": 4.01, "gap_type": "indirect, but nearly direct", "valence_top_at": "near k = (0.14, 0.14, 1.5)", "conduction_bottom_at": "zone-boundary point k = (0, 0, 1.5)", "least_direct_gap_eV": 4.04, "least_direct_gap_at": "zone-boundary point k = (0, 0, 1.5)", "band_gap_with_spin_orbit_eV": 3.98}, "ground_state": {"method": "r²SCAN+rVV10", "program": "dft", "energy_above_hull_meV_per_atom": 81, "band_gap_eV": 3.5, "magnetic_order": "none"}, "notes_on_the_results": {"notes": ["At their nearest, the two edges' k-points lie 0.24 Å⁻¹ apart.", "The gap with spin–orbit coupling is HSE06's, less the 0.03 eV that the coupling takes from the gap in r²SCAN on this structure."], "on_the_method": {"known_error": "In our tests on ten ionic halides to which it gave 4 to 6 eV, HSE06 was 1.1 to 2.6 eV narrower than the measured band gap."}}, "run_times": {"this_property": ["HSE06 single point with band energies (10 atoms, 16 k-points, bands at 3 k-points): 16 s on 16 vCPUs (Intel Xeon).", "r²SCAN single point, 2 runs (10 atoms): 8 s (3×3×3 k-mesh) and 16 s (5×5×5 k-mesh) on 4 vCPUs (Intel Xeon).", "r²SCAN single point with band energies, 2 runs (10 atoms, 3×3×3 k-mesh): 15 s (bands at 18 k-points) and 24 s (bands at 52 k-points) on 4 vCPUs (Intel Xeon).", "r²SCAN+SOC single point with band energies (10 atoms, 3×3×3 k-mesh, with a search for the band edges over many further k-points): 45 s on 16 vCPUs (Intel Xeon).", "Together these used 20 vCPU-minutes.", "Of these, the runs added for a study of the band edges with spin–orbit coupling (methods run: r²SCAN, r²SCAN+SOC) used 16 vCPU-minutes.", "A calculation may also rest on runs that weren't added for it."]}}